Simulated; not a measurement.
{"material": "amorphous Hf₇₆Si₂₄ oxide", "nominal_atomic_percent": {"Hf": 25.33, "O": 66.67, "Si": 8.0}, "how_its_cells_were_made": "The learned potential PET-MAD-S 1.6 cooled 6 melts of about 100 atoms (starting temperature 4300 to 4500 K) at 95 to 99 K/ps, with its pressure corrected to DFT's, to 45% of their starting temperature, and then to 300 K in a few ps. VASP, in r²SCAN+rVV10 without spin, then relaxed each glass's atoms and volume at 0 K. Springs kept the hot anions from pairing. So fast a quench leaves more disorder than a real glass has, and the composition may really crystallise or unmix.", "cell": "Number 5 of 6. One cell's values scatter about the glass's.", "atoms_in_the_cell": {"Hf": 25, "O": 66, "Si": 8}, "structure": {"method": "A learned potential's quench, last relaxed in r²SCAN+rVV10 by our DFT code.", "cubic_cell_side_angstrom": 10.804, "positions_angstrom": {"Hf": [[9.13, 1.01, 3.01], [2.05, 8.0, 7.54], [5.87, 6.5, 4.41], [0.96, 3.51, 9.49], [10.71, 5.25, 6.31], [4.35, 3.54, 4.08], [7.38, 9.81, 8.31], [7.3, 9.63, 1.29], [4.33, 8.24, 9.74], [7.83, 6.09, 1.62], [2.22, 0.18, 9.55], [3.02, 5.54, 1.7], [9.39, 2.18, 6.66], [10.16, 8.92, 0.1], [0.59, 10.02, 4.92], [3.51, 10.77, 6.56], [3.31, 2.42, 1.15], [1.9, 2.54, 6.55], [9.05, 7.84, 5.53], [3.7, 5.18, 7.28], [5.58, 0.64, 3.66], [7.55, 3.94, 4.85], [10.32, 10.03, 7.87], [8.77, 1.65, 10.51], [5.83, 4.0, 10.08]], "O": [[8.91, 4.17, 6.4], [2.24, 9.82, 3.3], [2.32, 2.21, 10.22], [3.93, 7.35, 0.92], [9.37, 6.75, 7.48], [8.9, 2.21, 4.57], [6.25, 8.39, 5.52], [10.32, 6.45, 4.89], [1.25, 6.52, 1.97], [10.38, 0.44, 6.13], [7.7, 6.33, 5.14], [0.22, 10.56, 9.78], [4.74, 1.69, 5.88], [3.45, 6.77, 8.65], [5.9, 8.51, 0.29], [0.29, 2.31, 7.91], [1.28, 4.82, 0.27], [9.65, 5.25, 1.7], [8.57, 8.08, 1.26], [0.35, 0.53, 2.94], [2.39, 0.45, 1.04], [8.52, 9.39, 6.83], [8.51, 2.15, 1.65], [8.81, 0.76, 8.31], [5.17, 1.99, 0.31], [4.1, 1.68, 2.92], [2.11, 0.82, 5.41], [0.13, 8.66, 6.37], [2.55, 8.96, 9.74], [3.15, 3.89, 5.62], [6.25, 2.52, 3.9], [9.69, 9.31, 4.18], [1.67, 10.12, 7.65], [2.68, 3.7, 2.58], [5.54, 1.98, 8.64], [5.91, 10.8, 7.23], [2.41, 3.89, 8.06], [0.38, 3.41, 5.63], [7.18, 5.01, 3.13], [4.04, 4.29, 0.43], [10.21, 6.71, 10.54], [10.38, 2.63, 10.52], [4.11, 7.9, 3.36], [6.75, 5.51, 0.15], [4.39, 10.57, 9.75], [2.44, 8.8, 5.46], [6.37, 7.49, 2.53], [6.12, 8.13, 8.26], [8.87, 9.05, 9.35], [0.04, 5.16, 8.57], [4.61, 6.74, 6.18], [6.9, 0.15, 10.23], [7.24, 2.32, 6.55], [4.03, 8.93, 7.38], [4.43, 10.16, 4.73], [5.22, 9.87, 2.15], [0.79, 9.2, 1.36], [9.08, 10.56, 0.9], [3.02, 1.29, 7.93], [4.43, 5.39, 3.21], [0.39, 8.0, 8.8], [5.25, 4.68, 8.36], [7.53, 3.0, 9.93], [5.69, 4.58, 5.32], [7.4, 10.72, 3.05], [1.75, 6.22, 6.72]], "Si": [[10.27, 6.64, 8.83], [0.18, 5.78, 1.01], [5.48, 0.94, 9.93], [5.02, 8.22, 1.85], [3.37, 9.07, 4.16], [5.9, 1.63, 7.05], [5.35, 8.06, 6.8], [1.42, 10.48, 2.05]]}}, "density": {"method": "The volume that VASP's r²SCAN+rVV10 gave after the learned potential's quench.", "known_error": "It was 4% from the measured density (root mean square) in 45 oxide glasses and dense films.", "g_per_cm3": 7.56}, "thermal_conductivity": {"method": "Calculated by the harmonic theory of Allen and Feldman, in r²SCAN+rVV10 without spin, by our plane-wave PAW DFT code. That relaxed the cell's atoms again at its volume, to 0.003 eV/Å, and found its force constants by perturbation theory, at 500 eV and Γ. They were interpolated to 4×4×4 wavevectors, with the long-ranged forces of the Born charges. A mode's diffusivity sums its couplings to the others by the heat flux, and we gave that sum's delta function a Gaussian's standard deviation of 1.2 meV, which is four spacings of the lower half of the modes. The modes have Bose–Einstein statistics, and the structure is frozen at every temperature. Anharmonicity, the long free paths of sound waves, any electrons' heat and a film's interfaces are left out.", "known_error": "It usually reads low, and it failed its check on films. For about 55 bulk oxide glasses at room temperature, it gave a median 0.8 of the measured value, and 0.65 to 1.1 for eight in ten. About a quarter of those were measured as diffusivities, which we multiplied by our own heat capacities. For 19 oxide and nitride films the median was 0.8 too, but that range was 0.5 to 1.6, and it predicted the changes between one laboratory's films no better than assuming none. In–Zn and In–Ga–Zn oxides read 0.45 to 0.75, and no oxide of Hf or Zr could be checked. Other temperatures are nearly unchecked, and the cold values can be much lower still, as Si₃N₄'s was at 100 K.", "cautions": ["Some of these results are doubtful; see the notes after them."], "at_300_k_w_per_m_k": 0.685, "along_x_y_and_z_at_300_k_w_per_m_k": [0.726, 0.693, 0.637], "by_temperature_w_per_m_k": {"100 K": 0.34, "150 K": 0.466, "200 K": 0.562, "250 K": 0.633, "300 K": 0.685, "400 K": 0.753, "500 K": 0.791, "600 K": 0.815}, "notes_on_the_results": {"cautions": ["In this cell, some interpolated modes away from Γ are imaginary, and are left out."]}}, "dielectric_response": {"method": "Perturbation theory in r²SCAN+rVV10 by our DFT code, on a shifted 2×2×2 mesh, with the ions' part from the harmonic modes at Γ. One soft mode can dominate that part in a cell.", "known_error": "These weren't themselves checked against measurements. In 356 oxide cells both constants were a median 2% above those of a method in VASP, whose static constant erred by about 25% against measured oxides. That one was 1.6 to 1.8 times too high for five of nine films with much La or Zr, and only 0.4 to 0.6 of the four highest measured constants, those of Nb₂O₅, SrTa₂O₆, LaLuO₃ and a bismuth borate.", "electronic_dielectric_constant": 3.75, "static_dielectric_constant": 16.1, "mean_born_charges_e": {"Hf": 4.81, "O": -2.24, "Si": 3.44}}, "run_times": ["r²SCAN+rVV10 relaxation, perturbation theory with a field and Allen–Feldman sums in our DFT code (99 atoms): 726 s on 16 vCPUs (AMD EPYC)."]}